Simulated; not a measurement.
{"subject": "Diffusion of Ca along the Σ3 (111)[1-10] symmetric tilt boundary of Cu (fcc)", "series": ["Solutes and the host's own atoms diffusing along the Σ3 (111)[1-10] symmetric tilt boundary of Cu (fcc), in which the moving element changes", "Diffusion of Ca along grain boundaries of Cu (fcc), in which the boundary changes", "Diffusion of Ca along the Σ3 (111)[1-10] symmetric tilt boundary of metals, in which the host changes"], "method": "Plane-wave PAW r²SCAN, at a cutoff of 450 eV, with no spin–orbit coupling, zero-point energy, tunnelling or entropy. The periodic cell has 144 sites and one defect, 8.8 Å from its images. Its size is fixed, as are the atoms at its second boundary, 12.4 Å away. The perfect crystal's cell has 108 sites, and meshes that are about as dense. A learned potential proposed the defect's forms and the hops between them, some of several atoms at once, within about 4.5 Å of the boundary. An optimiser of ours then relaxed on r²SCAN's forces the forms that might be lowest, and the forms and saddles of the lowest routes, aiming at 0.03 eV/Å, on 6 k-points and with a Gaussian smearing of 0.25 eV. Those runs had no spin. It passed by those of the host's hops that the potential, corrected by the case's DFT results, put about 0.3 eV or more under their route's top. Hops in which atoms pass from site to site in a ring round the cell were left out. Each relaxed hop was traced from end to end, in steps that move no atom by more than about 1 Å, so a short one may have no points but its ends and its top. No frequencies were calculated. Each energy is a single point on 35 k-points, with a search for lower electronic states, extrapolated from a smearing of 0.15 eV. There the program solves a few k-points and interpolates to the rest, and the search's trials take a coarser mesh. The other methods are such single points on r²SCAN's deciding structures, on 35 k-points, scaled to their own volume of Cu: PBEsol (360 eV, lengths × 0.9964) and RPBE (360 eV, lengths × 1.0269). Lengths, charges and moments are r²SCAN's. A route is a chain of hops that carries Ca on without end, at least partly along the named direction, and its migration barrier is its highest point over that defect's lowest form. A guest and its vacancy or extra atom travel together, within about half the cell's width, so routes on which they part are left out. Each activation energy counts from the lowest state in its own cell, so where the boundary binds the mover it can have a higher one than the crystal and still carry more. An activation energy adds the cost of forming that defect from the lowest state of Ca in the same cell, with the host's atoms taken from or given to the perfect crystal.", "known_errors": "In random cases without a gap, a second search, twice as hard and on another potential, changed the easiest direction's value by 0.03 eV on average (2% of the mean value), and by over 0.1 eV in 4 of 32, and the other direction's by 0.02 eV on average (1% of the mean value), and by over 0.1 eV in 3 of 32. In tests, mostly of metals' grain boundaries, a new search in a cell of about twice the area changed the easiest direction's value by 0.15 eV on average (8% of the mean value), and by over 0.1 eV in 7 of 12, and the other direction's by 0.13 eV on average (6% of the mean value), and by over 0.1 eV in 3 of 11. One ordered boundary or interface at 0 K isn't a real one, which is more disordered and has many routes.", "lab_check": "This sort missed its lab check, of activation energies in metals. Differences between guests in one metal were off by 0.41 eV, or 148% of their measured size. Differences between metals' self-diffusion were off by 0.50 eV, or 54% of their measured size. Most guests' measurements are of the triple product, which includes segregation, and were compared with the route's top over the guest in the perfect crystal. The median of three of our higher-energy boundaries stood for a polycrystal. Each was taken in its easiest direction, though a real polycrystal needs the harder ones too.", "clean_boundary": {"method": "r²SCAN", "crystal": "fcc", "sigma": 3, "disorientation_deg": 60.0, "energy_J_m2": 0.024, "excess_volume_A": -0.0, "work_of_separation_J_m2": 3.15, "roomiest_hole_radius_A": 1.79, "roomiest_hole_radius_in_the_bulk_A": 1.79, "repeat_in_coincidence_cells": 1, "found_by": "A search of 3,379 trials on interatomic potentials, ranked by the learned PET-MAD, varied the grains' slide, the boundary's number of atoms and its repeat, at the crystal's composition. r²SCAN relaxed the lowest candidates, and this is the lowest of those that ended soundly, or the simplest that ties with it."}, "in_the_perfect_crystal": [{"defect": "Ca on a site", "searched": {"PET-MAD": {"starts": 5, "forms": 1}, "r²SCAN": {"forms": 1}}, "forms": [{"form": "A", "Ca": {"neighbours_A": {"Cu": [2.67, 2.67, 2.67, 2.67, 2.67, 2.67, 2.67, 2.67, 2.67, 2.67, 2.67, 2.67]}, "next_atom_beyond_those_A": 3.55, "Voronoi_volume_A3": 13.4, "from_the_nearest_Cu_site_A": 0.0, "Bader_charge_e": 1.2}, "over_the_lowest_form_eV": {"r²SCAN": 0.0}}], "lowest_form_over_the_lowest_state_of_Ca_here_eV": {"r²SCAN": 0.0, "PBEsol": 0.0, "RPBE": 0.0}}, {"defect": "Ca in place of Cu, with one Cu vacancy", "searched": {"PET-MAD": {"starts": 20, "forms": 6, "paths": 11}, "r²SCAN": {"forms": 2, "paths": 1}}, "forms": [{"form": "A", "Ca": {"neighbours_A": {"Cu": [2.53, 2.53, 2.53, 2.53, 2.85, 2.85, 2.86, 2.87]}, "next_atom_beyond_those_A": 3.28, "Voronoi_volume_A3": 16.3, "from_the_nearest_Cu_site_A": 1.24, "Bader_charge_e": 1.28}, "emptiest_Cu_site_before_it_was_emptied": {"neighbours_A": {"Cu": [2.53, 2.53, 2.53, 2.53, 2.53, 2.53, 2.53, 2.53, 2.53, 2.53, 2.53, 2.53]}, "next_atom_beyond_those_A": 3.58, "Voronoi_volume_A3": 11.4}, "nearest_atom_to_that_site_now_A": 1.29, "Ca_to_that_A": 1.29, "over_the_lowest_form_eV": {"r²SCAN": 0.0}}, {"form": "B", "Ca": {"neighbours_A": {"Cu": [2.66, 2.66, 2.66, 2.67, 2.67, 2.67, 2.67, 2.68, 2.68, 2.68, 2.68, 2.68]}, "next_atom_beyond_those_A": 3.53, "Voronoi_volume_A3": 13.5, "from_the_nearest_Cu_site_A": 0.03, "Bader_charge_e": 1.2}, "emptiest_Cu_site_before_it_was_emptied": {"neighbours_A": {"Cu": [2.53, 2.53, 2.53, 2.53, 2.53, 2.53, 2.53, 2.53, 2.53, 2.53, 2.53, 2.53]}, "next_atom_beyond_those_A": 3.58, "Voronoi_volume_A3": 11.4}, "nearest_atom_to_that_site_now_A": 2.38, "Ca_to_that_A": 4.35, "over_the_lowest_form_eV": {"r²SCAN": 0.7}}], "lowest_form_over_the_lowest_state_of_Ca_here_eV": {"r²SCAN": 0.42, "PBEsol": 0.54, "RPBE": 0.36}, "main_hops": [{"hop": 1, "between_forms": ["A", "B"], "atoms_that_move_A": [["Cu", 2.35], ["Ca", 1.22]], "Ca_at_the_top": {"neighbours_A": {"Cu": [2.6, 2.61, 2.61, 2.64, 2.68, 2.69, 2.77, 2.78, 2.78, 2.79, 2.86, 2.87]}, "next_atom_beyond_those_A": 3.29, "Voronoi_volume_A3": 14.2, "Bader_charge_e": 1.23}, "top_over_its_two_ends_eV": {"r²SCAN": [0.94, 0.23]}, "top_over_the_lowest_form_eV": {"r²SCAN": 0.94}}], "lowest_route_in_any_direction": {"hops_in_a_repeat": 4, "repeat_A": 2.53, "highest_hop": 1, "migration_barrier_eV": {"r²SCAN": 0.94, "PBEsol": 0.93, "RPBE": 0.79}}}, {"defect": "Ca as an interstitial, or on a site beside an interstitial Cu atom", "not_calculated": "The learned potential put this defect's forms, and any routes that it found, over 1 eV above another's."}], "at_the_boundary": [{"defect": "Ca on a site", "searched": {"PET-MAD": {"starts": 15, "forms": 3}, "r²SCAN": {"forms": 3}}, "forms": [{"form": "A", "Ca": {"height_A": 0.0, "neighbours_A": {"Cu": [2.65, 2.65, 2.65, 2.65, 2.65, 2.65, 2.68, 2.68, 2.68, 2.69, 2.69, 2.69]}, "next_atom_beyond_those_A": 3.53, "Voronoi_volume_A3": 13.4, "from_the_nearest_Cu_site_A": 0.02, "Bader_charge_e": 1.2}, "over_the_lowest_form_eV": {"r²SCAN": 0.0}}, {"form": "B", "Ca": {"height_A": 2.05, "neighbours_A": {"Cu": [2.64, 2.64, 2.64, 2.65, 2.65, 2.65, 2.67, 2.67, 2.68, 2.68, 2.69, 2.69]}, "next_atom_beyond_those_A": 3.55, "Voronoi_volume_A3": 13.3, "from_the_nearest_Cu_site_A": 0.02, "Bader_charge_e": 1.19}, "over_the_lowest_form_eV": {"r²SCAN": 0.01}}, {"form": "C", "Ca": {"height_A": 4.11, "neighbours_A": {"Cu": [2.64, 2.64, 2.65, 2.65, 2.65, 2.65, 2.68, 2.68, 2.68, 2.68, 2.68, 2.68]}, "next_atom_beyond_those_A": 3.55, "Voronoi_volume_A3": 13.3, "from_the_nearest_Cu_site_A": 0.02, "Bader_charge_e": 1.19}, "over_the_lowest_form_eV": {"r²SCAN": 0.05}}], "lowest_form_over_the_lowest_state_of_Ca_here_eV": {"r²SCAN": 0.0, "PBEsol": 0.0, "RPBE": 0.0}}, {"defect": "Ca in place of Cu, with one Cu vacancy", "searched": {"PET-MAD": {"starts": 59, "forms": 25, "paths": 140}, "r²SCAN": {"forms": 6, "paths": 2, "further_tops_looked_at": 4}}, "forms": [{"form": "A", "Ca": {"height_A": 1.06, "neighbours_A": {"Cu": [2.54, 2.54, 2.54, 2.54, 2.82, 2.83, 2.86, 2.87]}, "next_atom_beyond_those_A": 3.2, "Voronoi_volume_A3": 16.2, "from_the_nearest_Cu_site_A": 1.21, "Bader_charge_e": 1.28}, "emptiest_Cu_site_before_it_was_emptied": {"height_A": 0.0, "neighbours_A": {"Cu": [2.53, 2.53, 2.53, 2.53, 2.53, 2.53, 2.53, 2.53, 2.53, 2.53, 2.53, 2.53]}, "next_atom_beyond_those_A": 3.58, "Voronoi_volume_A3": 11.4}, "nearest_atom_to_that_site_now_A": 1.32, "Ca_to_that_A": 1.32, "over_the_lowest_form_eV": {"r²SCAN": 0.0}}, {"form": "B", "Ca": {"height_A": 0.0, "neighbours_A": {"Cu": [2.54, 2.55, 2.55, 2.55, 2.8, 2.8, 3.02, 3.02, 3.07, 3.07, 3.08, 3.09]}, "next_atom_beyond_those_A": 3.32, "Voronoi_volume_A3": 16.4, "from_the_nearest_Cu_site_A": 0.9, "Bader_charge_e": 1.28}, "emptiest_Cu_site_before_it_was_emptied": {"height_A": 0.0, "neighbours_A": {"Cu": [2.53, 2.53, 2.53, 2.53, 2.53, 2.53, 2.53, 2.53, 2.53, 2.53, 2.53, 2.53]}, "next_atom_beyond_those_A": 3.58, "Voronoi_volume_A3": 11.4}, "nearest_atom_to_that_site_now_A": 1.63, "Ca_to_that_A": 1.63, "over_the_lowest_form_eV": {"r²SCAN": 0.05}}, {"form": "C", "Ca": {"height_A": 0.0, "neighbours_A": {"Cu": [2.64, 2.65, 2.67, 2.67, 2.68, 2.68, 2.68, 2.68, 2.68, 2.68, 2.68, 2.68]}, "next_atom_beyond_those_A": 3.52, "Voronoi_volume_A3": 13.5, "from_the_nearest_Cu_site_A": 0.01, "Bader_charge_e": 1.2}, "emptiest_Cu_site_before_it_was_emptied": {"height_A": 0.0, "neighbours_A": {"Cu": [2.53, 2.53, 2.53, 2.53, 2.53, 2.53, 2.53, 2.53, 2.53, 2.53, 2.53, 2.53]}, "next_atom_beyond_those_A": 3.58, "Voronoi_volume_A3": 11.4}, "nearest_atom_to_that_site_now_A": 2.38, "Ca_to_that_A": 4.37, "over_the_lowest_form_eV": {"r²SCAN": 0.74}}], "lowest_form_over_the_lowest_state_of_Ca_here_eV": {"r²SCAN": 0.32, "PBEsol": 0.44, "RPBE": 0.28}, "main_hops": [{"hop": 1, "between_forms": ["B", "one that isn't listed"], "atoms_that_move_A": [["Cu", 2.22], ["Ca", 0.91]], "Ca_at_the_top": {"height_A": 0.0, "neighbours_A": {"Cu": [2.55, 2.57, 2.6, 2.6, 2.69, 2.7, 2.86, 2.86, 2.87, 2.88, 2.92, 3.18, 3.18, 3.21]}, "next_atom_beyond_those_A": 3.6, "Voronoi_volume_A3": 14.8, "Bader_charge_e": 1.25}, "top_over_the_lowest_form_eV": {"r²SCAN": 0.85}}, {"hop": 2, "between_forms": ["C", "B"], "atoms_that_move_A": [["Cu", 2.38], ["Ca", 0.91]], "Ca_at_the_top": {"height_A": 0.0, "neighbours_A": {"Cu": [2.59, 2.62, 2.62, 2.67, 2.68, 2.68, 2.77, 2.77, 2.77, 2.78, 2.79, 2.83]}, "next_atom_beyond_those_A": 3.31, "Voronoi_volume_A3": 14.2, "Bader_charge_e": 1.23}, "top_over_its_two_ends_eV": {"r²SCAN": [0.2, 0.88]}, "top_over_the_lowest_form_eV": {"r²SCAN": 0.93}}], "lowest_route_along_[1-10]": {"hops_in_a_repeat": 10, "repeat_A": {"[1-10]": 1.26, "[11-2]": 2.19}, "highest_hop": 2, "migration_barrier_eV": {"r²SCAN": 0.93, "PBEsol": 0.94, "RPBE": 0.79}}, "lowest_route_along_[11-2]": {"hops_in_a_repeat": 10, "repeat_A": {"[1-10]": 1.26, "[11-2]": 2.19}, "highest_hop": 2, "migration_barrier_eV": {"r²SCAN": 0.93, "PBEsol": 0.94, "RPBE": 0.79}}}, {"defect": "Ca as an interstitial, or on a site beside an interstitial Cu atom", "not_calculated": "The learned potential put this defect's forms, and any routes that it found, over 1 eV above another's."}], "result": {"in the perfect crystal": {"carried_in_r²SCAN_by": "Ca in place of Cu, with one Cu vacancy", "activation_energy_eV": {"r²SCAN": 1.35, "PBEsol": 1.47, "RPBE": 1.15}}, "along [1-10]": {"carried_in_r²SCAN_by": "Ca in place of Cu, with one Cu vacancy", "activation_energy_eV": {"r²SCAN": 1.26, "PBEsol": 1.38, "RPBE": 1.07}}, "along [11-2]": {"carried_in_r²SCAN_by": "Ca in place of Cu, with one Cu vacancy", "activation_energy_eV": {"r²SCAN": 1.26, "PBEsol": 1.38, "RPBE": 1.07}}, "segregation_energy_eV_negative_if_bound": {"r²SCAN": 0.05, "PBEsol": 0.05, "RPBE": 0.04}, "easiest_top_over_the_lowest_state_in_the_perfect_crystal_eV": {"r²SCAN": 1.31, "PBEsol": 1.43, "RPBE": 1.11}, "easiest_direction_less_the_perfect_crystal_eV": {"r²SCAN": -0.09, "PBEsol": -0.09, "RPBE": -0.09}, "with_the_segregation_energy_counted": {"about": "That difference plus the segregation energy is the change in the activation energy of the flux of Ca, while it's dilute and in equilibrium with the perfect crystal. A strongly bound one soon fills its sites, and then gains less."}, "log10_rates": {"about": "The common logarithm of (kT/h) exp(−E/kT), per second, with that activation energy as E. The prefactor is assumed, and entropies and correlation are left out, so it may be off by a few powers of ten.", "at_100_C": {"easiest direction": {"r²SCAN": -4.1, "PBEsol": -5.7, "RPBE": -1.6, "spread": 4.1}, "perfect crystal": {"r²SCAN": -5.3, "PBEsol": -7.0, "RPBE": -2.6, "spread": 4.4}}, "at_400_C": {"easiest direction": {"r²SCAN": 3.7, "PBEsol": 2.8, "RPBE": 5.1, "spread": 2.3}, "perfect crystal": {"r²SCAN": 3.0, "PBEsol": 2.1, "RPBE": 4.5, "spread": 2.4}}}}, "structures": {"of": "Ca in place of Cu, with one Cu vacancy, at the boundary, relaxed in r²SCAN", "cell_A": [[7.5851, -4.3793, 0.0], [7.5851, 4.3793, 0.0], [0.0, 0.0, 24.7719]], "boundary_at_z_A": 12.39, "symbols": "Cu Cu Cu Cu Cu Cu Cu Cu Cu Cu Cu Cu Cu Cu Cu Cu Cu Cu Cu Cu Cu Cu Cu Cu Cu Cu Cu Cu Cu Cu Cu Cu Cu Cu Cu Cu Cu Cu Cu Cu Cu Cu Cu Cu Cu Cu Cu Cu Cu Cu Cu Cu Cu Cu Cu Cu Cu Cu Cu Cu Cu Cu Cu Cu Cu Cu Cu Cu Cu Cu Cu Cu Cu Cu Cu Cu Cu Cu Cu Cu Cu Cu Cu Cu Cu Cu Cu Cu Cu Cu Cu Cu Cu Cu Cu Cu Cu Cu Cu Cu Cu Cu Cu Cu Cu Cu Cu Cu Cu Cu Cu Cu Cu Cu Cu Cu Cu Cu Cu Cu Cu Cu Cu Cu Cu Cu Cu Cu Cu Cu Cu Cu Cu Cu Cu Cu Cu Cu Cu Cu Cu Cu Ca", "lowest_form_A": [[1.26, 0.0, 0.0], [3.79, -0.0, 0.0], [5.06, 2.19, 0.0], [5.06, -2.19, 0.0], [6.32, -0.0, 0.0], [7.58, 2.19, 0.0], [7.58, -2.19, 0.0], [8.85, 0.0, 0.0], [10.11, 2.19, 0.0], [10.11, -2.19, 0.0], [11.38, -0.0, 0.0], [13.91, -0.0, 0.0], [1.24, 1.44, 2.06], [2.49, 0.71, 4.13], [1.2, -0.03, 6.19], [1.19, 1.42, 8.28], [2.62, 0.79, 14.43], [1.33, 1.5, 16.51], [1.32, 0.03, 18.58], [2.56, 0.75, 20.65], [1.28, 1.47, 22.71], [3.77, 1.45, 2.07], [5.01, 0.71, 4.14], [3.73, -0.02, 6.21], [3.7, 1.41, 8.32], [4.97, 0.7, 10.36], [4.09, -0.05, 12.57], [5.16, 0.8, 14.54], [3.85, 1.5, 16.56], [3.84, 0.03, 18.6], [5.09, 0.75, 20.66], [3.81, 1.47, 22.71], [5.03, 3.64, 2.06], [6.27, 2.89, 4.12], [4.99, 2.15, 6.21], [4.98, 3.61, 8.26], [6.25, 2.89, 10.32], [5.1, 2.23, 12.42], [6.42, 2.99, 14.45], [5.14, 3.69, 16.55], [5.11, 2.22, 18.61], [6.36, 2.94, 20.65], [5.07, 3.66, 22.71], [5.04, -0.74, 2.06], [6.28, -1.48, 4.12], [4.98, -2.2, 6.15], [4.97, -0.75, 8.26], [6.24, -1.45, 10.31], [5.15, -2.19, 12.39], [6.38, -1.4, 14.47], [5.12, -0.7, 16.55], [5.11, -2.16, 18.59], [6.36, -1.44, 20.65], [5.07, -0.72, 22.71], [6.3, 1.45, 2.06], [7.54, 0.7, 4.12], [6.26, -0.04, 6.19], [6.24, 1.42, 8.26], [7.49, 0.66, 10.29], [6.44, 0.07, 12.42], [7.66, 0.81, 14.47], [6.39, 1.52, 16.55], [6.37, 0.04, 18.6], [7.62, 0.76, 20.65], [6.34, 1.47, 22.71], [7.56, 3.64, 2.06], [8.8, 2.9, 4.12], [7.51, 2.15, 6.17], [7.5, 3.61, 8.22], [8.72, 2.66, 10.15], [7.66, 2.28, 12.36], [8.94, 3.0, 14.4], [7.66, 3.7, 16.5], [7.64, 2.23, 18.59], [8.88, 2.94, 20.65], [7.6, 3.66, 22.71], [7.57, -0.74, 2.06], [8.81, -1.49, 4.12], [7.53, -2.23, 6.17], [7.51, -0.79, 8.23], [8.78, -1.45, 10.31], [7.62, -2.11, 12.39], [8.88, -1.4, 14.51], [7.64, -0.67, 16.54], [7.64, -2.15, 18.58], [8.88, -1.43, 20.65], [7.6, -0.72, 22.71], [8.83, 1.45, 2.06], [10.07, 0.71, 4.11], [8.8, -0.06, 6.15], [8.78, 1.36, 8.16], [10.07, 0.67, 10.31], [8.88, 0.1, 12.39], [10.18, 0.76, 14.47], [8.92, 1.51, 16.52], [8.9, 0.04, 18.59], [10.15, 0.75, 20.65], [8.87, 1.47, 22.71], [10.09, 3.64, 2.06], [11.33, 2.91, 4.12], [10.05, 2.17, 6.17], [10.03, 3.62, 8.28], [11.34, 2.87, 10.31], [10.19, 2.2, 12.39], [11.44, 2.93, 14.5], [10.18, 3.69, 16.51], [10.17, 2.22, 18.58], [11.41, 2.94, 20.65], [10.13, 3.66, 22.71], [10.09, -0.74, 2.06], [11.34, -1.48, 4.14], [10.06, -2.23, 6.21], [10.05, -0.79, 8.26], [11.3, -1.51, 10.36], [10.2, -1.88, 12.57], [11.49, -1.4, 14.54], [10.17, -0.69, 16.55], [10.16, -2.16, 18.6], [11.41, -1.44, 20.66], [10.13, -0.72, 22.71], [11.36, 1.45, 2.06], [12.6, 0.71, 4.11], [11.32, -0.03, 6.19], [11.29, 1.43, 8.23], [12.52, 0.7, 10.29], [11.48, 0.09, 12.41], [12.74, 0.77, 14.47], [11.45, 1.49, 16.54], [11.43, 0.03, 18.6], [12.68, 0.75, 20.65], [11.4, 1.47, 22.71], [13.88, 1.45, 2.06], [15.13, 0.7, 4.12], [13.84, -0.04, 6.17], [13.78, 1.45, 8.16], [14.88, 0.76, 10.15], [14.0, 0.04, 12.36], [15.27, 0.78, 14.4], [13.98, 1.5, 16.52], [13.97, 0.03, 18.59], [15.21, 0.75, 20.65], [13.92, 1.47, 22.71], [1.93, 0.39, 11.32]], "top_of_the_easiest_route_A": [[1.26, 0.0, 0.0], [3.79, 0.0, 0.0], [5.06, 2.19, 0.0], [5.06, -2.19, 0.0], [6.32, 0.0, 0.0], [7.58, 2.19, 0.0], [7.58, -2.19, 0.0], [8.85, 0.0, 0.0], [10.11, 2.19, 0.0], [10.11, -2.19, 0.0], [11.38, 0.0, 0.0], [13.91, 0.0, 0.0], [1.26, 1.46, 2.06], [2.52, 0.73, 4.11], [1.26, 0.0, 6.16], [1.24, 1.47, 8.2], [2.59, 0.83, 10.15], [2.59, 0.82, 14.62], [1.24, 1.47, 16.58], [1.26, 0.0, 18.61], [2.52, 0.74, 20.66], [1.26, 1.46, 22.72], [3.79, 1.46, 2.06], [5.05, 0.74, 4.11], [3.78, 0.0, 6.16], [3.82, 1.49, 8.17], [5.09, 0.74, 10.23], [4.12, 0.97, 12.39], [5.09, 0.74, 14.54], [3.82, 1.49, 16.6], [3.78, 0.01, 18.61], [5.05, 0.74, 20.66], [3.79, 1.46, 22.71], [5.05, 3.65, 2.06], [6.32, 2.92, 4.11], [5.07, 2.21, 6.16], [5.05, 3.66, 8.27], [6.32, 2.95, 10.34], [6.32, 2.95, 14.44], [5.05, 3.67, 16.51], [5.06, 2.21, 18.61], [6.32, 2.92, 20.66], [5.05, 3.65, 22.71], [5.05, -0.73, 2.06], [6.31, -1.46, 4.11], [5.04, -2.18, 6.17], [5.03, -0.73, 8.23], [6.27, -1.45, 10.3], [4.97, -2.12, 12.39], [6.27, -1.45, 14.48], [5.03, -0.73, 16.55], [5.04, -2.18, 18.61], [6.31, -1.46, 20.66], [5.05, -0.73, 22.71], [6.32, 1.46, 2.06], [7.58, 0.73, 4.11], [6.31, 0.0, 6.17], [6.33, 1.48, 8.22], [7.56, 0.73, 10.29], [6.26, -0.0, 12.39], [7.56, 0.73, 14.48], [6.33, 1.48, 16.55], [6.31, 0.01, 18.6], [7.58, 0.73, 20.66], [6.32, 1.46, 22.71], [7.58, 3.65, 2.06], [8.85, 2.92, 4.11], [7.59, 2.19, 6.16], [7.57, 3.65, 8.21], [8.82, 2.84, 10.2], [7.43, 2.15, 12.39], [8.82, 2.84, 14.57], [7.57, 3.65, 16.56], [7.59, 2.19, 18.61], [8.85, 2.92, 20.66], [7.58, 3.65, 22.72], [7.58, -0.73, 2.06], [8.84, -1.46, 4.11], [7.57, -2.19, 6.16], [7.56, -0.73, 8.23], [8.8, -1.47, 10.3], [7.46, -2.13, 12.39], [8.8, -1.47, 14.47], [7.56, -0.73, 16.54], [7.57, -2.18, 18.61], [8.84, -1.46, 20.66], [7.58, -0.73, 22.71], [8.85, 1.46, 2.06], [10.11, 0.73, 4.12], [8.84, -0.01, 6.16], [8.85, 1.42, 8.2], [10.1, 0.69, 10.3], [8.7, 0.06, 12.39], [10.1, 0.69, 14.47], [8.85, 1.42, 16.58], [8.84, -0.01, 18.61], [10.11, 0.73, 20.65], [8.85, 1.46, 22.71], [10.11, 3.65, 2.06], [11.37, 2.92, 4.11], [10.11, 2.19, 6.17], [10.1, 3.65, 8.22], [11.31, 2.99, 10.36], [10.1, 1.99, 12.39], [11.31, 2.99, 14.41], [10.1, 3.66, 16.56], [10.11, 2.19, 18.6], [11.37, 2.92, 20.66], [10.11, 3.65, 22.72], [10.11, -0.73, 2.06], [11.37, -1.45, 4.12], [10.11, -2.18, 6.16], [10.11, -0.75, 8.26], [11.41, -1.47, 10.37], [9.99, -1.88, 12.39], [11.41, -1.47, 14.41], [10.11, -0.74, 16.52], [10.11, -2.18, 18.61], [11.37, -1.45, 20.66], [10.11, -0.73, 22.71], [11.38, 1.46, 2.06], [12.64, 0.73, 4.12], [11.37, 0.0, 6.19], [11.36, 1.47, 8.26], [12.61, 0.76, 10.32], [11.43, -0.0, 12.39], [12.61, 0.76, 14.46], [11.36, 1.48, 16.51], [11.37, 0.0, 18.58], [12.63, 0.73, 20.65], [11.37, 1.46, 22.71], [13.9, 1.46, 2.06], [15.16, 0.73, 4.11], [13.9, 0.0, 6.18], [13.87, 1.48, 8.21], [15.11, 0.75, 10.23], [13.84, 0.03, 12.39], [15.11, 0.75, 14.54], [13.87, 1.48, 16.57], [13.9, 0.01, 18.6], [15.16, 0.73, 20.66], [13.9, 1.46, 22.71], [1.51, -0.01, 12.39]]}, "run_times": ["search for forms and paths on the learned potential PET-MAD, 13 runs (107 to 144 atoms): 2 to 3,245 s each on 8 vCPUs (AMD EPYC, Intel Xeon).", "search for forms and paths on the learned potential PET-MAD, 2 runs (143 to 145 atoms): 429 to 5,217 s each on 16 vCPUs (AMD EPYC, Intel Xeon).", "force constants on the learned potential PET-MAD, from which DFT's optimiser starts, 6 runs (143 to 144 atoms): 47 to 90 s each on 8 vCPUs (AMD EPYC, Intel Xeon).", "r²SCAN relaxations of forms, paths and saddles in the DFT code, 8 runs (143 to 144 atoms): 10 to 47 s each on one H100.", "r²SCAN single point, with a search for lower electronic states, in the DFT code, 12 runs (107 to 144 atoms): 34 to 57 s each on one H100.", "PBEsol stresses of the perfect crystal, for its lattice, in the DFT code (1 atoms): 4 s on 16 vCPUs (AMD EPYC).", "PBEsol single point, with a search for lower electronic states, in the DFT code, 5 runs (143 to 144 atoms): 25 to 30 s each on one H100.", "RPBE stresses of the perfect crystal, for its lattice, in the DFT code (1 atoms): 5 s on 16 vCPUs (AMD EPYC).", "RPBE single point, with a search for lower electronic states, in the DFT code, 5 runs (143 to 144 atoms): 25 to 32 s each on one H100.", "r²SCAN single point, with a search for lower electronic states, in the DFT code, 2 runs (108 to 144 atoms): 371 to 880 s each on 16 vCPUs (AMD EPYC).", "PBEsol single point, with a search for lower electronic states, in the DFT code (144 atoms): 567 s on 16 vCPUs (AMD EPYC).", "RPBE single point, with a search for lower electronic states, in the DFT code (144 atoms): 441 s on 16 vCPUs (AMD EPYC).", "r²SCAN relaxations of forms, paths and saddles in the DFT code, 4 runs (107 to 108 atoms): 221 to 514 s each on 8 vCPUs (AMD EPYC 9755).", "PBEsol single point, with a search for lower electronic states, in the DFT code, 4 runs (107 to 108 atoms): 311 to 878 s each on 8 vCPUs (AMD EPYC, AMD EPYC 9755).", "RPBE single point, with a search for lower electronic states, in the DFT code, 4 runs (107 to 108 atoms): 339 to 673 s each on 8 vCPUs (AMD EPYC, AMD EPYC 9755)."]}